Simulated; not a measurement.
{"formula": "Rh3Ir7", "space_group": "C2/m", "property": "Bader charges", "method": {"name": "r²SCAN, with Bader's analysis of the density", "program": "our DFT code", "known_error": "In our tests on over 100 crystals, our DFT code's and VASP's mean charges of an element differed by 0.01 e in the median, and by about 0.3 e at most, in perchlorates, where our DFT code's match a calculation with all the electrons."}, "notes": ["A Bader charge is not an oxidation state: in a salt it's usually smaller, and in an alloy it also counts how the atoms share the space.", "Our own script averages the atoms' charges, and gives any maximum of the density on a bond between two like atoms of a non-metal or metalloid to those atoms.", "Electrons between the atoms, as in an electride, count as an atom's unless the density has a maximum there.", "The values leave out spin–orbit coupling."], "values": {"mean_charges_e": {"Rh": 0.13, "Ir": -0.06}, "mean_basin_volumes_Å3": {"Rh": 12.8, "Ir": 14.6}}, "structure": {"cell": {"a": 13.809, "b": 3.83, "c": 5.417, "beta": 101.25}, "sites": [["Rh", "2a", 0, 0, 0], ["Rh", "4i", 0.1988, 0, 0.5996], ["Ir", "2c", 0, 0, 0.5], ["Ir", "4i", 0.2004, 0, 0.0998], ["Ir", "4i", 0.399, 0, 0.1993], ["Ir", "4i", 0.4006, 0, 0.7008]], "relaxed_in": "r²SCAN", "starting_structure": "a calculated one from the Alexandria database"}, "ground_state": {"method": "r²SCAN", "program": "our DFT code", "energy_above_hull_meV_per_atom": 10, "magnetic_order": "none"}, "run_times": {"this_property": ["Our DFT code, r²SCAN single point with Bader charges (10 atoms, 756 k-points): 22 s on 16 vCPUs (AMD EPYC)."]}}